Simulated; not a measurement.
{"formula": "MgAg4In2", "space_group": "P6_3/mmc", "property": "relaxed structure and formation energy", "method": {"name": "r²SCAN", "program": "dft", "known_error": "On alloys and other crystals with few anions or none in our tests, it missed measured formation enthalpies by 0.05 eV per atom and volumes by 1.5% on average. Its competing phases and elements may have used any of our builds. Put on one zero, their energies agreed within 0.13 meV per atom in nine of ten, but about one magnetic run in fifty ended in another state."}, "notes": ["A learned potential took the relaxation's first steps, and DFT finished it. No distortion of lower symmetry was looked for, except any that an order of spins or orbitals brings, so the crystal may be unstable against one.", "The hull is built from a list of measured and predicted phases of these elements, in the same method. Most of those were relaxed by a learned potential and then loosely by DFT, which in a few left the potential's cell as it was.", "In our tests the cohesive energies of 22 transition metals missed by 0.4 eV per atom on average, and a compound carries its elements' errors in proportion.", "The states at the Fermi level are averaged over about 0.1 eV.", "A label such as Ag1 counts that element's sites, in the structure's order.", "The formation energy is relative to hcp Mg, fcc Ag and tetragonal In.", "Our list of phases has no other structure of this formula, so none was compared."], "values": {"formation_energy_eV_per_atom": -0.055, "energy_above_hull_meV_per_atom": 60, "cohesive_energy_eV_per_atom": 2.62, "band_gap_eV": 0.0, "states_at_fermi_level_per_eV_per_atom": 0.18, "unenhanced_sommerfeld_coefficient_mJ_per_K2_per_mol_of_atoms": 0.43, "density_g_per_cm3": 8.31, "volume_Å3_per_atom": 19.56, "magnetic_order": "none", "dimensions_of_bonding": 3, "is_polar": false, "nearest_neighbours_Å": {"Mg–Ag": 2.71, "Ag–In": 2.72, "Ag–Ag": 2.8}, "neighbours": {"Mg": "11 Ag (3 at 2.71, 6 at 3.05 and 2 at 3.58 Å)", "Ag1": "6 In at 2.85 Å, 6 Ag at 3.48 Å and 2 Mg at 3.58 Å", "Ag2": "3 Mg at 2.71 Å, 2 In at 2.72 Å and 6 Ag at 3.05 Å", "Ag3": "7 Ag (1 at 2.80, 3 at 3.05 and 3 at 3.48 Å), 4 In (3 at 3.02 and 1 at 3.04 Å) and 3 Mg at 3.05 Å", "In": "8 Ag at 2.72 to 3.04 Å and 3 In at 3.21 Å"}, "shortest_distances_of_other_pairs_Å": {"Mg–In": 3.84}, "lowest_mixture_of_other_formulas": [{"formula": "MgAg2In", "space_group": "Fm-3m", "share_of_atoms": 0.571, "formation_energy_eV_per_atom": -0.159, "structure_is_from": "the Materials Project"}, {"formula": "Ag3In", "space_group": "Pmmn", "share_of_atoms": 0.343, "formation_energy_eV_per_atom": -0.054, "structure_is_by_analogy": true}, {"formula": "AgIn2", "space_group": "Fm-3m", "share_of_atoms": 0.086, "formation_energy_eV_per_atom": -0.066, "structure_is_by_analogy": true}], "energy_above_that_mixture_meV_per_atom": 60}, "structure": {"cell": {"a": 4.698, "c": 14.327}, "sites": [["Mg", "2b", 0, 0, 0.25], ["Ag", "2a", 0, 0, 0], ["Ag", "2c", "1/3", "2/3", 0.25], ["Ag", "4f", "1/3", "2/3", 0.6523], ["In", "4f", "1/3", "2/3", 0.06]], "relaxed_in": "r²SCAN", "before_relaxation": {"source": "a calculated one from the Alexandria database", "space_group": "P6_3/mmc", "cell": {"a": 4.716, "c": 14.667}, "sites": [["Mg", "2b", 0, 0, 0.25], ["Ag", "2a", 0, 0, 0], ["Ag", "2c", "1/3", "2/3", 0.25], ["Ag", "4f", "1/3", "2/3", 0.6524], ["In", "4f", "1/3", "2/3", 0.0619]]}}, "notes_on_the_results": {"notes": ["The AgIn₂ in the mixture lies 19 meV per atom below a measured form, which is in space group I4/mcm (COD 1509415).", "No lower state came from starting with parallel spins."]}, "run_times": {"relaxation_and_ground_state": ["The learned potential PET-MAD, first guess at the structure, which DFT may not use (14 atoms): 12 s on 4 vCPUs (AMD EPYC).", "r²SCAN single point, 5 runs (14 atoms): from 12 s (192 k-points, light settings) to 34 s (192 k-points, spin-polarised, light settings) on 4 vCPUs (Intel Xeon), summing to 2.2 min.", "r²SCAN relaxation (14 atoms, 192 k-points, 5 steps): 19 s on 16 vCPUs (Intel Xeon).", "r²SCAN single point with band energies (14 atoms, 243 k-points, bands at 90 k-points): 15 s on 16 vCPUs (AMD EPYC).", "Together these used 19 vCPU-minutes."]}}